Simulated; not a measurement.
{"molecule": "CF3O", "what": "The cross section and rate for the ionisation of trifluoromethoxy radical by electrons, with its polarisability, in the gas", "formula": "CF3O", "smiles": "FC(F)(F)[O]", "about": "Each species is calculated as one molecule in vacuum, in its lowest form found. Molecules are chosen to fill series, and some have never been made.", "series": ["The ions of fluoromethoxy radicals, in the gas", "The ions of the oxyl radicals EX3O of carbon and silicon, in the gas"], "method": {"structure": "The lowest form found of the neutral, a doublet, from starts that the learned potential OrbMol-v2 proposed. It was relaxed in ωB97X-D3(BJ), in PySCF.", "cross_section": "The binary-encounter-Bethe (BEB) model of Kim and Rudd (Phys. Rev. A 50, 3954), a formula with no fitted constant, on the binding and kinetic energies of Hartree–Fock orbitals from PySCF 2.15.1. Those are in def2-TZVP. The level with the largest share (99%) of the orbital that ωB97X-D3(BJ)'s ion lacks is moved to ωB97M-V's vertical ionisation energy, as is any that lies above that, and the others keep Hartree–Fock's energies, which are often too deep. The rates depend strongly on those levels, so they're rougher than the peak. It's the total over all the ions that a collision gives, but leaves out excitation followed by autoionisation. Orbitals of like energies are listed together.", "on_G₀W₀'s_levels": "The same sum, on ωB97X-D3(BJ)'s orbitals in that basis, with their binding energies from PySCF's G₀W₀ (density-fitted, by analytic continuation), and with no level moved. Each estimates a band of the photoelectron spectrum, without spin–orbit coupling, though beyond about 20 eV a real band often breaks up into satellites. Levels that DFT puts deeper than 40 eV only keep DFT's energies, and are marked so. A level's make-up is Löwdin's, in the free atoms' orbitals. Each spin has levels of its own, which only roughly stand for the ion's multiplets.", "dipole_and_polarisability": "ωB97M-V without its VV10 term, in PySCF, with all electrons in x2c-TZVPPall and diffuse functions. The polarisability is the electronic part alone, from the dipole in small static fields."}, "checks_against_measurements": ["On 13 measured peak cross sections of main-group molecules (etchants, CO2 and halides of Si, Ga, Ge and Sn), BEB on Hartree–Fock's levels is off by a mean of 1.54 Å² (20.6%), and it misses the limits that were set beforehand (20% in values, 50% in their differences, and 85% of those with the right sign). Its mean signed error is -9.8%, and its largest is 3.71 Å². Its differences between related molecules are 38% off, and 10 of the 11 that are clearly not zero have the right sign. On those 13, BEB on G₀W₀'s levels is off by 22.7%, and misses the limits too. On 7 more (alcohols, oxides of nitrogen and C2H2), which are too few to judge, the two are off by 12.5% and 20.6%, or 16.1% and 19.5% with a rough value for SiMe4.", "The rates, and the cross sections away from the peak, aren't checked.", "On 240 measured photoelectron bands up to 20 eV, of 50 small closed-shell molecules with no metal (matched in order), G₀W₀ is off by a mean of 0.24 eV (1.6%) and at most 1.0 eV, which passes the limit of 3% that was set beforehand. On 58 measured first bands of closed shells, many with heavy atoms, G₀W₀ is off by a mean of 0.15 eV (1.3%) and at most 0.5 eV, which passes the limit of 3% that was set beforehand. Radicals' aren't checked.", "On 16 measured polarisabilities (of hydrides, halides, three metallocenes and OsO4), ωB97M-V is off by a mean of 0.31 Å³ (3.6%), which passes the limit of 6% that was set beforehand, as do its trends. It had no case like this one, so this counts as unchecked."], "vertical_ionisation_energy_eV": {"ωB97M-V": 13.72, "PBE0-D3(BJ)": 13.58, "r²SCAN-D4": 13.29, "B2GP-PLYP-D3(BJ)": 13.89, "CCSD(T)": 13.88}, "Hartree–Fock_orbitals_[binding_eV,kinetic_eV,electrons]": [[15.7, 71.5, 1, "moved to the ionisation energy"], [16.9, 75.5, 1], [17.7, 78.8, 1], [18.5, 85.2, 2], [18.5, 94.8, 2], [19.1, 89.2, 4], [20.2, 84.2, 3], [20.9, 78.7, 1], [22.3, 73.2, 1], [23.2, 73.2, 2], [23.8, 73.9, 3], [26.7, 83.4, 2], [36.9, 75.2, 1], [40.7, 81.8, 1], [45.4, 104.8, 4], [48.2, 89.5, 2], [315.2, 436.5, 2], [563.0, 794.6, 2], [717.6, 1013.4, 6]], "BEB_cross_section_Å²": {"15 eV": 0.0236, "20 eV": 0.251, "30 eV": 1.67, "50 eV": 3.64, "70 eV": 4.6, "100 eV": 5.15, "200 eV": 4.96, "500 eV": 3.38, "1000 eV": 2.18}, "its_peak": {"eV": 127, "Å²": 5.25}, "BEB_rate_coefficient_for_Maxwellian_electrons_m³_per_s": {"kT = 2 eV": {"value": 5.5e-18, "with_the_methods'_highest_and_lowest_ionisation_energies": [5.2e-18, 6.5e-18]}, "kT = 3 eV": {"value": 1.1e-16, "with_the_methods'_highest_and_lowest_ionisation_energies": [1.1e-16, 1.2e-16]}, "kT = 5 eV": {"value": 1.6e-15, "with_the_methods'_highest_and_lowest_ionisation_energies": [1.6e-15, 1.6e-15]}, "kT = 10 eV": {"value": 1.6e-14, "with_the_methods'_highest_and_lowest_ionisation_energies": [1.6e-14, 1.6e-14]}}, "on_G₀W₀'s_levels": {"G₀W₀_levels_[binding_eV,kinetic_eV,electrons,make-up]": [[14.0, 74.7, 1, "82% O 2p"], [14.8, 78.0, 1, "78% O 2p, 22% F 2p"], [16.1, 85.0, 2, "54% F 2p, 44% O 2p"], [16.2, 96.7, 2, "100% F 2p"], [16.9, 88.3, 4, "86% F 2p"], [17.3, 86.4, 1, "81% F 2p"], [17.9, 84.9, 3, "97% F 2p"], [18.3, 79.8, 1, "79% F 2p, 20% O 2p"], [20.1, 71.6, 1, "41% F 2p, 28% O 2p"], [20.7, 70.4, 1, "39% F 2p, 32% O 2p"], [21.6, 76.4, 4, "68% F 2p"], [24.1, 87.1, 2, "57% F 2p"], [33.0, 77.7, 1, "60% O 2s, 21% C 2p"], [34.8, 81.7, 1, "65% O 2s, 20% C 2p"], [39.2, 105.1, 4, "80% F 2s"], [40.7, 87.5, 2, "64% F 2s, 24% C 2s", "DFT's"], [288.3, 436.0, 2, "100% C 1s", "DFT's"], [526.3, 793.9, 2, "100% O 1s", "DFT's"], [675.6, 1012.8, 6, "100% F 1s", "DFT's"]], "BEB_cross_section_Å²": {"15 eV": 0.0199, "20 eV": 0.579, "30 eV": 2.39, "50 eV": 4.61, "70 eV": 5.64, "100 eV": 6.17, "200 eV": 5.79, "500 eV": 3.89, "1000 eV": 2.5}, "its_peak": {"eV": 119, "Å²": 6.23}, "BEB_rate_coefficient_for_Maxwellian_electrons_m³_per_s": {"kT = 2 eV": 1e-17, "kT = 3 eV": 1.9e-16, "kT = 5 eV": 2.5e-15, "kT = 10 eV": 2.3e-14}, "agreement": "Its first level, at 14.01 eV, is 2% above ωB97M-V's vertical ionisation energy. Its peak is 19% above that on Hartree–Fock's levels, and its rate at kT = 3 eV is 79% above theirs."}, "in_ωB97M-V": {"dipole_moment_D": 0.02, "mean_polarisability_Å³": 3.25}, "atoms_in_ωB97X-D3(BJ)_Å": "F 0.000 0.000 0.000; C 0.840 0.465 0.923; F 0.611 1.764 1.125; F 0.617 -0.210 2.049; O 2.136 0.379 0.525", "run_times": ["ωB97X-D3(BJ) relaxations of a neutral species, with its vibrations, and its single points in four functionals and with spin–orbit coupling, and its ions at that structure, its Hartree–Fock orbitals and its dipole in small fields, in PySCF (5 atoms): 287 s on 4 vCPUs (AMD EPYC).", "ωB97X-D3(BJ) single points of a neutral and its cation, with the neutral's Hartree–Fock orbitals and G0W0 levels, in PySCF (5 atoms): 25 s on 4 vCPUs (AMD EPYC)."]}